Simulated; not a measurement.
{"formula": "CrSbSe4", "space_group": "C2/m", "property": "magnetic moments under pressure", "method": {"name": "r²SCAN+rVV10, from cells of slightly less and more volume with the shape and atoms relaxed, at 0 K", "program": "dft", "known_error": "In our tests of r²SCAN on three strongly magnetic metals, the net moment's fall with pressure was within 12% of the measured one in two of them, but three times too small in YFe₂, and in 29 crystals whose d ln m/d ln V was 1 or more, another meta-GGA found no magnetic order in half, and typically differed by a factor of two in the rest."}, "notes": ["Its molecules, chains or layers are only weakly bound to one another, so the modulus, and any slope per GPa, is rough.", "The values leave out spin–orbit coupling.", "The remaining notes are on the crystal's structure and ground state.", "Without a U, r²SCAN+rVV10 can turn an insulating sulfide or selenide with moments into a metal, as r²SCAN did GaV₄S₈ in our tests, though most such metals had no gap in HSE06 either.", "r²SCAN+rVV10 can give a metal moments that are too large, or that the real one lacks, and can choose the wrong order."], "caution": "Some of these results are doubtful; see the notes after them.", "values": {"log_moment_slope_with_log_volume": 0.33, "hydrostatic_bulk_modulus_GPa": 31.5}, "structure": {"cell": {"a": 12.101, "b": 3.723, "c": 6.45, "beta": 99.22}, "sites": [["Cr", "2a", 0, 0, 0], ["Sb", "2d", 0, 0.5, 0.5], ["Se", "4i", 0.1285, 0, 0.3509], ["Se", "4i", 0.3808, 0, 0.1168]], "relaxed_in": "r²SCAN+rVV10", "starting_structure": "a calculated one from the Alexandria database"}, "ground_state": {"method": "r²SCAN+rVV10", "program": "dft", "energy_above_hull_meV_per_atom": 18, "magnetic_order": "antiferromagnetic", "kind_of_order_is_decided_in_this_method": false}, "notes_on_the_results": {"notes": ["With 2% less and more volume (steps of 0.02 in ln V), and the shape and atoms relaxed, in the same magnetic order, the pressure changes by +0.70 and −0.56 GPa, which is a bulk modulus of 31.5 GPa. Each 1% of volume changes a by 0.73%, b by 0.15% and c by 0.10%, and the angles too.", "The integral of the spin density's size, which is 0.62 μB per atom, changes by −0.69% when squeezed and by +0.61% when stretched, so d ln m/d ln V is 0.33.", "Its elastic constants didn't settle whether the structure is mechanically stable, and these results are for it with its symmetry kept.", "The remaining notes are on the crystal's structure and ground state.", "The magnetic order is undecided, since the lowest states are too close to rank with confidence."]}, "run_times": {"this_property": ["r²SCAN+rVV10 relaxation in a fixed cell, 9 runs (24 atoms, 160 k-points, spin-polarised): from 86 s (5 steps) to 2.4 min (4 steps) on 16 vCPUs (AMD EPYC), summing to 17 min."]}}